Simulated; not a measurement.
{"formula": "KAc(SO4)2", "space_group": "P-1", "property": "relaxed structure and formation energy", "method": {"name": "r²SCAN", "program": "dft", "known_error": "On oxides and halides in our tests, it missed measured formation enthalpies by 0.07 eV per atom and volumes by 1% on average."}, "notes": ["A learned potential took the relaxation's first steps, and DFT finished it. No distortion of lower symmetry was looked for, except any that an order of spins or orbitals brings, so the crystal may be unstable against one.", "The values with spin–orbit coupling rest on a further run, with no atom moved. All the others leave it out.", "The hull is built from a list of measured and predicted phases of these elements, in the same method. Most of those were relaxed by a learned potential and then loosely by DFT, which in a few left the potential's cell as it was.", "A label such as S1 counts that element's sites, in the structure's order.", "The formation energy is relative to bcc K, fcc Ac, orthorhombic S₈ and O₂ molecules.", "Our list of phases has no other structure of this formula, so none was compared.", "Actinium has no stable isotope, so this crystal is radioactive.", "The gap in r²SCAN is typically 20 to 30% too narrow, by our tests."], "structure": {"cell": {"a": 5.453, "b": 7.109, "c": 8.637, "alpha": 87.51, "beta": 88.43, "gamma": 90.16}, "sites": [["K", "2i", 0.2516, 0.1556, 0.3183], ["Ac", "2i", 0.2022, 0.3266, 0.8037], ["S", "2i", 0.2622, 0.6804, 0.4322], ["S", "2i", 0.2654, 0.8098, 0.9486], ["O", "2i", 0.0428, 0.8039, 0.4236], ["O", "2i", 0.0779, 0.6635, 0.9142], ["O", "2i", 0.1864, 0.8888, 0.0967], ["O", "2i", 0.2479, 0.5493, 0.3029], ["O", "2i", 0.2636, 0.5802, 0.5846], ["O", "2i", 0.2814, 0.9548, 0.8223], ["O", "2i", 0.488, 0.7955, 0.4094], ["O", "2i", 0.4936, 0.285, 0.0373]], "relaxed_in": "r²SCAN", "before_relaxation": {"source": "a guess, made by putting other elements into another crystal's structure, and relaxing or resizing it with learned potentials", "space_group": "P-1", "cell": {"a": 5.502, "b": 7.064, "c": 8.585, "alpha": 86.17, "beta": 88.32, "gamma": 88.58}, "sites": [["K", "2i", 0.2458, 0.1521, 0.32], ["Ac", "2i", 0.1949, 0.3212, 0.8045], ["S", "2i", 0.2599, 0.6755, 0.4304], ["S", "2i", 0.2736, 0.8105, 0.949], ["O", "2i", 0.0394, 0.8032, 0.4215], ["O", "2i", 0.0941, 0.6617, 0.9183], ["O", "2i", 0.1908, 0.8935, 0.0952], ["O", "2i", 0.2421, 0.5448, 0.3023], ["O", "2i", 0.2632, 0.5735, 0.5853], ["O", "2i", 0.2838, 0.9557, 0.8179], ["O", "2i", 0.4813, 0.7893, 0.4037], ["O", "2i", 0.4833, 0.2828, 0.0336]]}}, "values": {"formation_energy_eV_per_atom": -2.322, "energy_above_hull_meV_per_atom": 0, "cohesive_energy_eV_per_atom": 5.07, "band_gap_eV": 6.77, "gap_is_direct": false, "least_direct_gap_eV": 6.78, "density_g_per_cm3": 4.55, "volume_Å3_per_atom": 13.93, "magnetic_order": "none", "formation_energy_with_spin_orbit_eV_per_atom": -2.32, "band_gap_with_spin_orbit_eV": 6.77, "least_direct_gap_with_spin_orbit_eV": 6.79, "dimensions_of_bonding": 3, "is_polar": false, "nearest_neighbours_Å": {"S–O": 1.47, "Ac–O": 2.57, "K–O": 2.74}, "neighbours": {"K": "11 O at 2.74 to 3.38 Å [1 more O at 3.49 Å]", "Ac": "10 O (9 at 2.57 to 2.84 and 1 at 3.22 Å) [1 more O at 3.56 Å]", "S1 and S2": "4 O at 1.47 to 1.50 Å", "O1 and O7": "1 S at 1.48 to 1.49 Å, 1 Ac at 2.61 to 2.64 Å and 2 K at 2.74 to 2.96 Å", "O2": "1 S at 1.50 Å, 2 Ac at 2.70 and 2.84 Å and 1 K at 2.98 Å", "O3 and O8": "1 S at 1.47 to 1.48 Å, 1 Ac at 2.61 to 2.71 Å and 1 K at 2.78 to 2.85 Å", "O4": "1 S at 1.49 Å, 2 Ac at 2.78 and 3.22 Å and 1 K at 2.80 Å", "O5": "1 S at 1.47 Å and 1 Ac at 2.57 Å", "O6": "1 S at 1.47 Å, 1 Ac at 2.68 Å and 2 K at 2.92 and 3.29 Å"}, "shortest_distances_of_other_pairs_Å": {"Ac–S": 3.3, "K–S": 3.45}, "lowest_mixture_of_other_formulas": [{"formula": "Ac2(SO4)3", "space_group": "C2/c", "share_of_atoms": 0.708, "formation_energy_eV_per_atom": -2.373, "structure_is_by_analogy": true}, {"formula": "K2SO4", "space_group": "Pnma", "share_of_atoms": 0.292, "formation_energy_eV_per_atom": -2.047, "structure_is_from": "the Materials Project"}], "energy_above_that_mixture_meV_per_atom": -44}, "notes_on_the_results": {"notes": ["Through its 10 O, Ac shares edges with 1 Ac and 3 S, and corners with 2 Ac and 4 S. Through its 4 O, S1 shares edges with 2 Ac, and a corner with 1 Ac. Through its 4 O, S2 shares an edge with 1 Ac, and corners with 3 Ac. That count leaves out K.", "The relaxed crystal is itself among the listed phases, one built by analogy with a form of KLaS₂O₈.", "No moments survive from a start with parallel spins.", "The band gap is indirect, from a point near k = (0.04, −0.23, 0.12) to Γ. At their nearest, the two edges' k-points lie 0.23 Å⁻¹ apart. The least direct gap lies at Γ. Here k is in the reciprocal axes of the conventional cell."]}, "run_times": {"relaxation_and_ground_state": ["The learned potential PET-MAD, first guess at the structure, which DFT may not use (24 atoms): 15 s on 4 vCPUs (Intel Xeon).", "r²SCAN single point, 2 runs (24 atoms): 35 s (120 k-points) and 40 s (36 k-points, spin-polarised) on 16 vCPUs (Intel Xeon).", "r²SCAN single point (24 atoms, 24 k-points): 27 s on 4 vCPUs (Intel Xeon).", "r²SCAN relaxation (24 atoms, 36 k-points, 11 steps): 56 s on 16 vCPUs (AMD EPYC).", "r²SCAN single point with band energies, 3 runs (24 atoms, 36 k-points): from 17 s (bands at 15 k-points) to 33 s (bands at 113 k-points) on 16 vCPUs (Intel Xeon), summing to 75 s.", "r²SCAN+SOC single point with band energies (24 atoms, 24 k-points, bands at 12 k-points): 53 s on 16 vCPUs (AMD EPYC).", "Together these used 72 vCPU-minutes."]}}